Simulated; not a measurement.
{"formula": "Ag3NbSe2S2", "space_group": "Cmm2", "property": "large polarons", "method": {"name": "r²SCAN+rVV10, by Fröhlich's model and Feynman's solution of it, from the band masses, the Born charges and the vibrations at Γ, with the response to a field in r²SCAN", "program": "dft", "known_error": "In our tests on six simple semiconductors and halides, the electrons' coupling lay within 20% of the value that follows from measurements in five (listed by Devreese, arXiv:cond-mat/0004497) and was half of it in CuCl (whose measured phonon we took from memory), and holes, edges of d or f bands and compounds of Pb, Bi or Po weren't tested."}, "notes": ["Spin–orbit coupling is left out. Where an edge is made of the levels of Se, other than s levels, it can change that carrier's mass severalfold, and the other values change with the mass.", "Masses are in electron masses, at the polar phonons' energy from each band edge, and α is the Fröhlich coupling. The model leaves out short-range forces, which can trap a carrier whatever its α.", "Here k is in the reciprocal vectors of the cell that is given.", "The remaining notes are on the crystal's structure and ground state.", "r²SCAN+rVV10 puts Cu's and Ag's filled d levels too high, so such a compound's gap is typically 0.6 to 1.1 eV too narrow, and can close."], "values": {"electron_frohlich_coupling": null, "electron_polaron_binding_meV": null, "electron_polaron_mass_m_e": null, "hole_frohlich_coupling": 0.235, "hole_polaron_binding_meV": 7.5, "hole_polaron_mass_m_e": 0.73, "mean_longitudinal_polar_phonon_meV": 32}, "structure": {"cell": {"a": 8.347, "b": 8.773, "c": 6.051}, "sites": [["Ag", "2a", 0, 0, 0], ["Ag", "4c", 0.25, 0.25, 0.4981], ["Nb", "2a", 0, 0, 0.4995], ["Se", "4d", 0.2452, 0, 0.7348], ["S", "4e", 0, 0.2163, 0.2748]], "relaxed_in": "r²SCAN+rVV10", "starting_structure": "a calculated one from the Open Quantum Materials Database"}, "ground_state": {"method": "r²SCAN+rVV10", "program": "dft", "energy_above_hull_meV_per_atom": 60, "magnetic_order": "none"}, "notes_on_the_results": {"notes": ["ε∞ is 5.19 and ε₀ is 5.57, and 1/ε∞ − 1/ε₀, as a mean over directions, is 0.0129. The longitudinal polar modes that screen most lie between 16 and 49 meV. One mean stands for them only roughly.", "Electrons, at the zone-boundary point k = (0, 0, 0.5): the conductivity mass is 1.3, and α uses ⟨√m⟩² = 1.3. Summed over the polar modes, α is 0.31, and with a mean phonon of 32 meV the length √(ħ/2mω) is 9.6 Å. The polaron is bound by 10.1 meV, and its mass is 1.3. None of these numbers for the electrons counts as a value, since in r²SCAN+rVV10 another valley at the zone-boundary point k = (0.5, 0.5, 0), or a flat stretch of the band, lies within 0.05 eV of their edge, and the model leaves that out.", "Holes, at the zone-boundary point k = (0, 1, 0.5): the conductivity mass is 0.70, and α uses ⟨√m⟩² = 0.73, over 2 bands. Summed over the polar modes, α is 0.24, and with a mean phonon of 32 meV the length √(ħ/2mω) is 12.8 Å. The polaron is bound by 7.5 meV, and its mass is 0.73."]}, "run_times": {"this_property": ["r²SCAN+rVV10 finite-difference Γ-point phonons with their ground state (8 atoms, 105 k-points): 76 s on 16 vCPUs (AMD EPYC).", "r²SCAN DFPT permittivity and Born charges with their ground state (8 atoms, 105 k-points, further k-points of its own for the field's response): 22 s on 16 vCPUs (AMD EPYC).", "r²SCAN+rVV10 single point with band energies, 7 runs (8 atoms, 48 k-points): from 8 s (bands at 1 k-point) to 26 s (bands at 56 k-points) on 4 vCPUs (AMD EPYC), summing to 95 s.", "Together these used 32 vCPU-minutes."]}}